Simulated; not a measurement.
{"material": "amorphous Sc₀.₇Ge₀.₃O₁.₆₅ on GaN", "family": "amorphous insulators on GaN and silicon carbide", "design": {"channel": "GaN", "host": "Sc", "guest": "Ge", "share": 0.3, "nitrogen": 0}, "what": "one periodic stack of amorphous Sc₀.₇Ge₀.₃O₁.₆₅ and GaN(0001), with two interfaces", "formula": "Ga120Sc30Ge13H18N120O80", "method": "Quenched from the melt with the learned potential PET-MAD, and partly relaxed in r²SCAN with the channel's inner planes held. The barriers use this stack's line-up, HSE06 edges for the channel, and dielectric-dependent PBE0 edges for the vibrating glass. The channel is two mirrored halves, whose backs are capped with hydrogen and face each other across a gap.", "check_against_measurements": {"summary": "Barriers for holes were compared with 18 photoemission values from three groups, mostly of simple oxides on GaN. A change of insulator within one group's values was 0.63 eV off, against 1.03 eV for predicting no change, but among the metal oxides alone it was hardly better than predicting no change. Barriers for electrons failed the same check (1.6 eV off, no better than no change), and oxynitrides, the interface's own dipole and the other properties are unchecked.", "properties": {"barrier for holes": {"bar": "missed, with an error in a change of 0.63 eV, where 0.5 was allowed and predicting no change gives 1.03", "least_change_taken_as_resolved": "0.65 eV"}}, "failed": {"barrier for electrons": "an error in a change of 1.63 eV, against a bar of 0.50 and 1.60 for predicting no change"}}, "known_limit": "Against 12 measured cases on GaN and SiC, ten of this method's conduction edges were within about 0.8 eV, as often high as low. MgO's was about 3 eV too low, and that of an oxide of Al and Ti 1.5 eV too high. So a change in the barrier for electrons between insulators was no better than predicting none.", "caveats": ["By our own rule, a cell is partly crystallised if its cations' strongest Bragg peak is over half a perfect crystal's. Glassy ones have 0.15 to 0.4 of it, and some lie between.", "The hybrid's gaps of these glasses can miss those of real films by about 2 eV either way. Silica's is 9.9 eV against a measured 8.9 (Afanas'ev and Stesmans, 2000), and MgO's barriers on GaN are 2.3 eV for holes and 0.1 for electrons, against a measured 1.2 and 2.8 (Supardan and colleagues, 2019)."], "quench_ps": 13.8, "partly_crystallised": false, "strongest_bragg_peak_of_the_cations": 0.464, "barriers_ev": {"electrons": 1.059, "holes": 1.768}, "r2scan_gap_at_one_k_point_ev": 2.298, "largest_force_left_ev_angstrom": 0.068, "structure_from_learned_potential": {"lattice_angstrom": [[9.567, 5.524, 0.0], [-9.567, 5.524, 0.0], [0.0, 0.0, 45.837]], "sites_fractional": [["Ga", 0.9946, 0.4965, 0.6115], ["Ga", 0.1656, 0.8307, 0.6126], ["Ga", 0.9938, 0.9923, 0.6105], ["Ga", 0.1653, 0.3323, 0.612], ["Ga", 0.3335, 0.6624, 0.6145], ["Ga", 0.3342, 0.164, 0.61], ["Ga", 0.4962, 0.4941, 0.6128], ["Ga", 0.6674, 0.8323, 0.6115], ["Ga", 0.4975, 0.9954, 0.6122], ["Ga", 0.6649, 0.3321, 0.6106], ["Ga", 0.8319, 0.6606, 0.6114], ["Ga", 0.8311, 0.1609, 0.611], ["N", 0.1666, 0.6631, 0.5997], ["N", 0.3319, 0.9962, 0.5975], ["N", 0.1636, 0.1627, 0.5988], ["N", 0.3321, 0.4974, 0.5984], ["N", 0.498, 0.8286, 0.5984], ["N", 0.4987, 0.3314, 0.5971], ["N", 0.664, 0.6621, 0.5993], ["N", 0.8316, 0.9962, 0.5966], ["N", 0.6644, 0.1637, 0.5987], ["N", 0.8305, 0.4961, 0.5966], ["N", 0.9982, 0.8285, 0.5977], ["N", 0.9982, 0.3306, 0.598], ["Ga", 0.1673, 0.6663, 0.5563], ["Ga", 0.3332, 0.9991, 0.5553], ["Ga", 0.1662, 0.1664, 0.5556], ["Ga", 0.3334, 0.5002, 0.5559], ["Ga", 0.4994, 0.8323, 0.5559], ["Ga", 0.5001, 0.3337, 0.555], ["Ga", 0.6662, 0.6659, 0.556], ["Ga", 0.833, 0.9994, 0.5547], ["Ga", 0.6662, 0.1661, 0.5556], ["Ga", 0.8332, 0.4997, 0.5548], ["Ga", 0.0001, 0.8326, 0.5553], ["Ga", 1.0, 0.3331, 0.5555], ["N", 0.0, 0.5, 0.5415], ["N", 0.1667, 0.8333, 0.5415], ["N", 0.0, 0.0, 0.5415], ["N", 0.1667, 0.3333, 0.5415], ["N", 0.3333, 0.6667, 0.5415], ["N", 0.3333, 0.1667, 0.5415], ["N", 0.5, 0.5, 0.5415], ["N", 0.6667, 0.8333, 0.5415], ["N", 0.5, 0.0, 0.5415], ["N", 0.6667, 0.3333, 0.5415], ["N", 0.8333, 0.6667, 0.5415], ["N", 0.8333, 0.1667, 0.5415], ["Ga", 0.0, 0.5, 0.4988], ["Ga", 0.1667, 0.8333, 0.4988], ["Ga", 0.0, 0.0, 0.4988], ["Ga", 0.1667, 0.3333, 0.4988], ["Ga", 0.3333, 0.6667, 0.4988], ["Ga", 0.3333, 0.1667, 0.4988], ["Ga", 0.5, 0.5, 0.4988], ["Ga", 0.6667, 0.8333, 0.4988], ["Ga", 0.5, 0.0, 0.4988], ["Ga", 0.6667, 0.3333, 0.4988], ["Ga", 0.8333, 0.6667, 0.4988], ["Ga", 0.8333, 0.1667, 0.4988], ["N", 0.1667, 0.6667, 0.4848], ["N", 0.3333, 1.0, 0.4848], ["N", 0.1667, 0.1667, 0.4848], ["N", 0.3333, 0.5, 0.4848], ["N", 0.5, 0.8333, 0.4848], ["N", 0.5, 0.3333, 0.4848], ["N", 0.6667, 0.6667, 0.4848], ["N", 0.8333, 1.0, 0.4848], ["N", 0.6667, 0.1667, 0.4848], ["N", 0.8333, 0.5, 0.4848], ["N", 0.0, 0.8333, 0.4848], ["N", 1.0, 0.3333, 0.4848], ["Ga", 0.1667, 0.6667, 0.4421], ["Ga", 0.3333, 1.0, 0.4421], ["Ga", 0.1667, 0.1667, 0.4421], ["Ga", 0.3333, 0.5, 0.4421], ["Ga", 0.5, 0.8333, 0.4421], ["Ga", 0.5, 0.3333, 0.4421], ["Ga", 0.6667, 0.6667, 0.4421], ["Ga", 0.8333, 1.0, 0.4421], ["Ga", 0.6667, 0.1667, 0.4421], ["Ga", 0.8333, 0.5, 0.4421], ["Ga", 0.0, 0.8333, 0.4421], ["Ga", 1.0, 0.3333, 0.4421], ["N", 0.0, 0.5, 0.4282], ["N", 0.1667, 0.8333, 0.4282], ["N", 0.0, 0.0, 0.4282], ["N", 0.1667, 0.3333, 0.4282], ["N", 0.3333, 0.6667, 0.4282], ["N", 0.3333, 0.1667, 0.4282], ["N", 0.5, 0.5, 0.4282], ["N", 0.6667, 0.8333, 0.4282], ["N", 0.5, 0.0, 0.4282], ["N", 0.6667, 0.3333, 0.4282], ["N", 0.8333, 0.6667, 0.4282], ["N", 0.8333, 0.1667, 0.4282], ["Ga", 0.0, 0.5, 0.3855], ["Ga", 0.1667, 0.8333, 0.3855], ["Ga", 0.0, 0.0, 0.3855], ["Ga", 0.1667, 0.3333, 0.3855], ["Ga", 0.3333, 0.6667, 0.3855], ["Ga", 0.3333, 0.1667, 0.3855], ["Ga", 0.5, 0.5, 0.3855], ["Ga", 0.6667, 0.8333, 0.3855], ["Ga", 0.5, 0.0, 0.3855], ["Ga", 0.6667, 0.3333, 0.3855], ["Ga", 0.8333, 0.6667, 0.3855], ["Ga", 0.8333, 0.1667, 0.3855], ["N", 0.1667, 0.6667, 0.3715], ["N", 0.3333, 1.0, 0.3715], ["N", 0.1667, 0.1667, 0.3715], ["N", 0.3333, 0.5, 0.3715], ["N", 0.5, 0.8333, 0.3715], ["N", 0.5, 0.3333, 0.3715], ["N", 0.6667, 0.6667, 0.3715], ["N", 0.8333, 1.0, 0.3715], ["N", 0.6667, 0.1667, 0.3715], ["N", 0.8333, 0.5, 0.3715], ["N", 0.0, 0.8333, 0.3715], ["N", 1.0, 0.3333, 0.3715], ["H", 0.3333, 1.0, 0.3493], ["H", 0.1667, 0.1667, 0.3493], ["H", 0.3333, 0.5, 0.3493], ["H", 0.5, 0.8333, 0.3493], ["H", 0.6667, 0.6667, 0.3493], ["H", 0.6667, 0.1667, 0.3493], ["H", 0.8333, 0.5, 0.3493], ["H", 0.0, 0.8333, 0.3493], ["H", 1.0, 0.3333, 0.3493], ["Ga", 0.0043, 0.4997, 0.9999], ["Ga", 0.1727, 0.8338, 0.0016], ["Ga", 0.004, 0.0047, 0.9995], ["Ga", 0.1684, 0.3301, 0.0007], ["Ga", 0.3335, 0.6637, 0.9988], ["Ga", 0.3383, 0.1665, 0.0005], ["Ga", 0.5031, 0.4985, 0.9993], ["Ga", 0.6683, 0.832, 0.9991], ["Ga", 0.5032, 0.999, 0.9999], ["Ga", 0.6707, 0.3357, 0.9991], ["Ga", 0.8368, 0.6678, 0.0003], ["Ga", 0.8346, 0.1654, 0.0005], ["N", 0.1703, 0.6651, 0.0149], ["N", 0.3387, 0.0009, 0.0145], ["N", 0.1706, 0.1657, 0.0144], ["N", 0.3355, 0.4986, 0.0134], ["N", 0.5011, 0.8309, 0.0133], ["N", 0.5041, 0.3346, 0.0144], ["N", 0.6689, 0.6663, 0.0135], ["N", 0.8338, 0.9976, 0.0141], ["N", 0.6686, 0.1671, 0.0136], ["N", 0.8376, 0.5012, 0.0138], ["N", 0.0039, 0.8368, 0.0134], ["N", 0.0015, 0.3316, 0.014], ["Ga", 0.1674, 0.6661, 0.0568], ["Ga", 0.3344, 0.0005, 0.0568], ["Ga", 0.1672, 0.1663, 0.0567], ["Ga", 0.3339, 0.5001, 0.0562], ["Ga", 0.5, 0.8328, 0.0561], ["Ga", 0.5008, 0.3339, 0.0565], ["Ga", 0.6667, 0.6666, 0.0562], ["Ga", 0.8333, 0.9993, 0.0565], ["Ga", 0.6668, 0.167, 0.0563], ["Ga", 0.8339, 0.4999, 0.0563], ["Ga", 0.0005, 0.8341, 0.0563], ["Ga", 0.0002, 0.3333, 0.0565], ["N", 0.0, 0.5, 0.0706], ["N", 0.1667, 0.8333, 0.0706], ["N", 0.0, 0.0, 0.0706], ["N", 0.1667, 0.3333, 0.0706], ["N", 0.3333, 0.6667, 0.0706], ["N", 0.3333, 0.1667, 0.0706], ["N", 0.5, 0.5, 0.0706], ["N", 0.6667, 0.8333, 0.0706], ["N", 0.5, 0.0, 0.0706], ["N", 0.6667, 0.3333, 0.0706], ["N", 0.8333, 0.6667, 0.0706], ["N", 0.8333, 0.1667, 0.0706], ["Ga", 0.0, 0.5, 0.1133], ["Ga", 0.1667, 0.8333, 0.1133], ["Ga", 0.0, 0.0, 0.1133], ["Ga", 0.1667, 0.3333, 0.1133], ["Ga", 0.3333, 0.6667, 0.1133], ["Ga", 0.3333, 0.1667, 0.1133], ["Ga", 0.5, 0.5, 0.1133], ["Ga", 0.6667, 0.8333, 0.1133], ["Ga", 0.5, 0.0, 0.1133], ["Ga", 0.6667, 0.3333, 0.1133], ["Ga", 0.8333, 0.6667, 0.1133], ["Ga", 0.8333, 0.1667, 0.1133], ["N", 0.1667, 0.6667, 0.1273], ["N", 0.3333, 1.0, 0.1273], ["N", 0.1667, 0.1667, 0.1273], ["N", 0.3333, 0.5, 0.1273], ["N", 0.5, 0.8333, 0.1273], ["N", 0.5, 0.3333, 0.1273], ["N", 0.6667, 0.6667, 0.1273], ["N", 0.8333, 1.0, 0.1273], ["N", 0.6667, 0.1667, 0.1273], ["N", 0.8333, 0.5, 0.1273], ["N", 0.0, 0.8333, 0.1273], ["N", 1.0, 0.3333, 0.1273], ["Ga", 0.1667, 0.6667, 0.17], ["Ga", 0.3333, 1.0, 0.17], ["Ga", 0.1667, 0.1667, 0.17], ["Ga", 0.3333, 0.5, 0.17], ["Ga", 0.5, 0.8333, 0.17], ["Ga", 0.5, 0.3333, 0.17], ["Ga", 0.6667, 0.6667, 0.17], ["Ga", 0.8333, 1.0, 0.17], ["Ga", 0.6667, 0.1667, 0.17], ["Ga", 0.8333, 0.5, 0.17], ["Ga", 0.0, 0.8333, 0.17], ["Ga", 1.0, 0.3333, 0.17], ["N", 0.0, 0.5, 0.1839], ["N", 0.1667, 0.8333, 0.1839], ["N", 0.0, 0.0, 0.1839], ["N", 0.1667, 0.3333, 0.1839], ["N", 0.3333, 0.6667, 0.1839], ["N", 0.3333, 0.1667, 0.1839], ["N", 0.5, 0.5, 0.1839], ["N", 0.6667, 0.8333, 0.1839], ["N", 0.5, 0.0, 0.1839], ["N", 0.6667, 0.3333, 0.1839], ["N", 0.8333, 0.6667, 0.1839], ["N", 0.8333, 0.1667, 0.1839], ["Ga", 0.0, 0.5, 0.2266], ["Ga", 0.1667, 0.8333, 0.2266], ["Ga", 0.0, 0.0, 0.2266], ["Ga", 0.1667, 0.3333, 0.2266], ["Ga", 0.3333, 0.6667, 0.2266], ["Ga", 0.3333, 0.1667, 0.2266], ["Ga", 0.5, 0.5, 0.2266], ["Ga", 0.6667, 0.8333, 0.2266], ["Ga", 0.5, 0.0, 0.2266], ["Ga", 0.6667, 0.3333, 0.2266], ["Ga", 0.8333, 0.6667, 0.2266], ["Ga", 0.8333, 0.1667, 0.2266], ["N", 0.1667, 0.6667, 0.2406], ["N", 0.3333, 1.0, 0.2406], ["N", 0.1667, 0.1667, 0.2406], ["N", 0.3333, 0.5, 0.2406], ["N", 0.5, 0.8333, 0.2406], ["N", 0.5, 0.3333, 0.2406], ["N", 0.6667, 0.6667, 0.2406], ["N", 0.8333, 1.0, 0.2406], ["N", 0.6667, 0.1667, 0.2406], ["N", 0.8333, 0.5, 0.2406], ["N", 0.0, 0.8333, 0.2406], ["N", 1.0, 0.3333, 0.2406], ["H", 0.3333, 1.0, 0.2629], ["H", 0.1667, 0.1667, 0.2629], ["H", 0.3333, 0.5, 0.2629], ["H", 0.5, 0.8333, 0.2629], ["H", 0.6667, 0.6667, 0.2629], ["H", 0.6667, 0.1667, 0.2629], ["H", 0.8333, 0.5, 0.2629], ["H", 0.0, 0.8333, 0.2629], ["H", 1.0, 0.3333, 0.2629], ["O", 0.1605, 0.3326, 0.6528], ["Sc", 0.5091, 0.8349, 0.6762], ["O", 0.6584, 0.036, 0.803], ["O", 0.9973, 0.025, 0.959], ["O", 0.2207, 0.1764, 0.9015], ["O", 0.3604, 0.9991, 0.7681], ["O", 0.8185, 0.1335, 0.8585], ["O", 0.5219, 0.6723, 0.7018], ["O", 0.1653, 0.0009, 0.6963], ["O", 0.9536, 0.4646, 0.6509], ["O", 0.9432, 0.6262, 0.6996], ["O", 0.9583, 0.3674, 0.7504], ["O", 0.1565, 0.3015, 0.7649], ["Sc", 0.6686, 0.9906, 0.933], ["O", 0.8789, 0.5537, 0.9095], ["Sc", 0.3409, 0.3182, 0.9362], ["O", 0.6798, 0.6711, 0.9138], ["Sc", 0.3296, 0.4924, 0.682], ["Sc", 0.3224, 0.8106, 0.7449], ["O", 0.333, 0.3051, 0.6952], ["O", 0.5749, 0.1662, 0.8568], ["Sc", 0.5047, 0.6553, 0.9316], ["O", 0.9153, 0.4119, 0.8122], ["O", 0.8399, 0.1446, 0.6509], ["Sc", 0.2848, 0.261, 0.7383], ["Sc", 0.3046, 0.3827, 0.8709], ["Sc", 0.6481, 0.4885, 0.7756], ["O", 0.3562, 0.1765, 0.9608], ["O", 0.6581, 0.3592, 0.651], ["O", 0.6675, 0.342, 0.9594], ["O", 0.4992, 0.1903, 0.6944], ["Ge", 0.5233, 0.862, 0.8083], ["Ge", 0.5089, 0.1726, 0.7657], ["O", 0.9785, 0.1341, 0.6936], ["O", 0.9322, 0.1824, 0.8034], ["Ge", 0.8239, 0.4927, 0.6726], ["O", 0.5132, 0.3358, 0.9142], ["O", 0.1262, 0.7963, 0.7466], ["Sc", 0.8473, 0.8386, 0.9323], ["O", 0.3576, 0.6545, 0.6547], ["Ge", 0.192, 0.0038, 0.9023], ["O", 0.0954, 0.8358, 0.8039], ["Sc", 0.4849, 0.6307, 0.7549], ["O", 0.1257, 0.5243, 0.8641], ["Ge", 0.168, 0.9327, 0.7706], ["O", 0.8226, 0.8216, 0.6958], ["O", 0.3366, 0.6566, 0.9579], ["Sc", 0.3379, 0.8326, 0.9356], ["Sc", 0.8192, 0.2583, 0.7833], ["O", 0.1605, 0.3146, 0.9599], ["Sc", 0.98, 0.3173, 0.6749], ["O", 0.0274, 0.5152, 0.9601], ["Sc", 0.9824, 0.567, 0.7383], ["Sc", 0.9145, 0.5948, 0.8136], ["O", 0.6649, 0.6362, 0.7441], ["Sc", 0.1505, 0.1473, 0.6733], ["O", 0.9838, 0.6621, 0.8529], ["O", 0.8472, 0.6759, 0.9595], ["O", 0.6654, 0.8279, 0.958], ["O", 0.0269, 0.2952, 0.9138], ["Ge", 0.8264, 0.9929, 0.6741], ["O", 0.1618, 0.6642, 0.9092], ["O", 0.4912, 0.5312, 0.7896], ["O", 0.0351, 0.8652, 0.9159], ["Sc", 0.1554, 0.4766, 0.9342], ["Ge", 0.9744, 0.1575, 0.9389], ["O", 0.2666, 0.1144, 0.8174], ["Ge", 0.1422, 0.4264, 0.7426], ["O", 0.6813, 0.8569, 0.6517], ["O", 0.4634, 0.3855, 0.8489], ["O", 0.1895, 0.6038, 0.7499], ["O", 0.724, 0.5688, 0.8154], ["O", 0.5042, 0.4986, 0.9586], ["Sc", 0.0193, 0.6794, 0.9401], ["O", 0.3333, 0.4724, 0.7336], ["O", 0.4628, 0.791, 0.7723], ["Sc", 0.47, 0.2251, 0.8344], ["O", 0.1885, 0.822, 0.9622], ["Sc", 0.1202, 0.1899, 0.8026], ["O", 0.9763, 0.9769, 0.6517], ["O", 0.8484, 0.5411, 0.7682], ["O", 0.4088, 0.5864, 0.8569], ["O", 0.6572, 0.4948, 0.6939], ["Sc", 0.8069, 0.0074, 0.827], ["Ge", 0.9935, 0.5605, 0.8809], ["Sc", 0.6856, 0.5003, 0.9311], ["O", 0.8633, 0.376, 0.8709], ["O", 0.4794, 0.9753, 0.6521], ["O", 0.1489, 0.0743, 0.7636], ["O", 0.6388, 0.8035, 0.822], ["Ge", 0.7231, 0.2039, 0.876], ["O", 0.8319, 0.1494, 0.9602], ["Ge", 0.4941, 0.3279, 0.6726], ["O", 0.3907, 0.8192, 0.8333], ["Sc", 0.0016, 0.8168, 0.6783], ["O", 0.8471, 0.0099, 0.9154], ["O", 0.4701, 0.461, 0.653], ["Sc", 0.5581, 0.5865, 0.8306], ["Sc", 0.5149, 0.1775, 0.9355], ["O", 0.4792, 0.8098, 0.9086], ["O", 0.1669, 0.8486, 0.6525], ["O", 0.6658, 0.1497, 0.9111], ["Sc", 0.9927, 0.3352, 0.843], ["O", 0.3294, 0.4793, 0.9121], ["O", 0.8527, 0.6486, 0.6511], ["Sc", 0.333, 0.9949, 0.6771], ["O", 0.8183, 0.3484, 0.6958], ["O", 0.6906, 0.9967, 0.697], ["Ge", 0.1255, 0.9591, 0.8329], ["O", 0.6478, 0.1694, 0.7486], ["Sc", 0.6595, 0.1606, 0.7043], ["Ge", 0.6765, 0.66, 0.7054], ["O", 0.3919, 0.8816, 0.7063], ["O", 0.4692, 0.2974, 0.7521], ["O", 0.3412, 0.9997, 0.9139], ["O", 0.9886, 0.9934, 0.827], ["O", 0.1934, 0.9473, 0.8654], ["O", 0.16, 0.305, 0.8389], ["O", 0.1331, 0.4326, 0.7034], ["Sc", 0.3322, 0.6998, 0.8698], ["O", 0.5928, 0.2728, 0.7969], ["O", 0.3461, 0.1709, 0.6508], ["O", 0.5093, 0.9953, 0.9587]]}, "structure_after_r2scan": {"lattice_angstrom": [[9.567, 5.524, 0.0], [-9.567, 5.524, 0.0], [0.0, 0.0, 45.837]], "sites_fractional": [["Ga", 0.9951, 0.4973, 0.6117], ["Ga", 0.1662, 0.8317, 0.6126], ["Ga", 0.9948, 0.9938, 0.6107], ["Ga", 0.1658, 0.3336, 0.6123], ["Ga", 0.3341, 0.6639, 0.6143], ["Ga", 0.3346, 0.1655, 0.6103], ["Ga", 0.4966, 0.4953, 0.6128], ["Ga", 0.6682, 0.8336, 0.6115], ["Ga", 0.4986, 0.9972, 0.6122], ["Ga", 0.6654, 0.3337, 0.6109], ["Ga", 0.8326, 0.6615, 0.6117], ["Ga", 0.8322, 0.1619, 0.611], ["N", 0.1668, 0.6639, 0.5996], ["N", 0.3326, 0.9978, 0.5977], ["N", 0.1644, 0.1642, 0.5989], ["N", 0.3327, 0.4986, 0.5985], ["N", 0.4988, 0.8302, 0.5984], ["N", 0.4991, 0.3325, 0.5972], ["N", 0.6647, 0.6632, 0.5993], ["N", 0.8325, 0.9973, 0.5965], ["N", 0.6657, 0.1656, 0.5987], ["N", 0.8312, 0.497, 0.5967], ["N", 0.9987, 0.8295, 0.5978], ["N", 0.999, 0.3318, 0.5981], ["Ga", 0.1673, 0.6664, 0.5563], ["Ga", 0.3333, 0.9994, 0.5554], ["Ga", 0.1662, 0.1667, 0.5557], ["Ga", 0.3334, 0.5003, 0.5559], ["Ga", 0.4994, 0.8326, 0.5559], ["Ga", 0.5001, 0.3338, 0.5551], ["Ga", 0.6663, 0.666, 0.556], ["Ga", 0.8331, 0.9996, 0.5547], ["Ga", 0.6663, 0.1664, 0.5557], ["Ga", 0.8333, 0.4998, 0.5549], ["Ga", 0.0, 0.8327, 0.5554], ["Ga", 0.0001, 0.3334, 0.5556], ["N", 0.0, 0.5, 0.5415], ["N", 0.1667, 0.8333, 0.5415], ["N", 0.0, 0.0, 0.5415], ["N", 0.1667, 0.3333, 0.5415], ["N", 0.3333, 0.6667, 0.5415], ["N", 0.3333, 0.1667, 0.5415], ["N", 0.5, 0.5, 0.5415], ["N", 0.6667, 0.8333, 0.5415], ["N", 0.5, 0.0, 0.5415], ["N", 0.6667, 0.3333, 0.5415], ["N", 0.8333, 0.6667, 0.5415], ["N", 0.8333, 0.1667, 0.5415], ["Ga", 0.0, 0.5, 0.4988], ["Ga", 0.1667, 0.8333, 0.4988], ["Ga", 0.0, 0.0, 0.4988], ["Ga", 0.1667, 0.3333, 0.4988], ["Ga", 0.3333, 0.6667, 0.4988], ["Ga", 0.3333, 0.1667, 0.4988], ["Ga", 0.5, 0.5, 0.4988], ["Ga", 0.6667, 0.8333, 0.4988], ["Ga", 0.5, 0.0, 0.4988], ["Ga", 0.6667, 0.3333, 0.4988], ["Ga", 0.8333, 0.6667, 0.4988], ["Ga", 0.8333, 0.1667, 0.4988], ["N", 0.1667, 0.6667, 0.4848], ["N", 0.3333, 1.0, 0.4848], ["N", 0.1667, 0.1667, 0.4848], ["N", 0.3333, 0.5, 0.4848], ["N", 0.5, 0.8333, 0.4848], ["N", 0.5, 0.3333, 0.4848], ["N", 0.6667, 0.6667, 0.4848], ["N", 0.8333, 1.0, 0.4848], ["N", 0.6667, 0.1667, 0.4848], ["N", 0.8333, 0.5, 0.4848], ["N", 0.0, 0.8333, 0.4848], ["N", 1.0, 0.3333, 0.4848], ["Ga", 0.1667, 0.6667, 0.4421], ["Ga", 0.3333, 1.0, 0.4421], ["Ga", 0.1667, 0.1667, 0.4421], ["Ga", 0.3333, 0.5, 0.4421], ["Ga", 0.5, 0.8333, 0.4421], ["Ga", 0.5, 0.3333, 0.4421], ["Ga", 0.6667, 0.6667, 0.4421], ["Ga", 0.8333, 1.0, 0.4421], ["Ga", 0.6667, 0.1667, 0.4421], ["Ga", 0.8333, 0.5, 0.4421], ["Ga", 0.0, 0.8333, 0.4421], ["Ga", 1.0, 0.3333, 0.4421], ["N", 0.0, 0.5, 0.4282], ["N", 0.1667, 0.8333, 0.4282], ["N", 0.0, 0.0, 0.4282], ["N", 0.1667, 0.3333, 0.4282], ["N", 0.3333, 0.6667, 0.4282], ["N", 0.3333, 0.1667, 0.4282], ["N", 0.5, 0.5, 0.4282], ["N", 0.6667, 0.8333, 0.4282], ["N", 0.5, 0.0, 0.4282], ["N", 0.6667, 0.3333, 0.4282], ["N", 0.8333, 0.6667, 0.4282], ["N", 0.8333, 0.1667, 0.4282], ["Ga", 0.0, 0.5, 0.3855], ["Ga", 0.1667, 0.8333, 0.3855], ["Ga", 0.0, 0.0, 0.3855], ["Ga", 0.1667, 0.3333, 0.3855], ["Ga", 0.3333, 0.6667, 0.3855], ["Ga", 0.3333, 0.1667, 0.3855], ["Ga", 0.5, 0.5, 0.3855], ["Ga", 0.6667, 0.8333, 0.3855], ["Ga", 0.5, 0.0, 0.3855], ["Ga", 0.6667, 0.3333, 0.3855], ["Ga", 0.8333, 0.6667, 0.3855], ["Ga", 0.8333, 0.1667, 0.3855], ["N", 0.1667, 0.6667, 0.3715], ["N", 0.3333, 1.0, 0.3715], ["N", 0.1667, 0.1667, 0.3715], ["N", 0.3333, 0.5, 0.3715], ["N", 0.5, 0.8333, 0.3715], ["N", 0.5, 0.3333, 0.3715], ["N", 0.6667, 0.6667, 0.3715], ["N", 0.8333, 1.0, 0.3715], ["N", 0.6667, 0.1667, 0.3715], ["N", 0.8333, 0.5, 0.3715], ["N", 0.0, 0.8333, 0.3715], ["N", 1.0, 0.3333, 0.3715], ["H", 0.3333, 1.0, 0.3493], ["H", 0.1667, 0.1667, 0.3493], ["H", 0.3333, 0.5, 0.3493], ["H", 0.5, 0.8333, 0.3493], ["H", 0.6667, 0.6667, 0.3493], ["H", 0.6667, 0.1667, 0.3493], ["H", 0.8333, 0.5, 0.3493], ["H", 0.0, 0.8333, 0.3493], ["H", 1.0, 0.3333, 0.3493], ["Ga", 0.0026, 0.5023, 0.0003], ["Ga", 0.1709, 0.8364, 0.0022], ["Ga", 0.0024, 0.0078, 0.9994], ["Ga", 0.1675, 0.3338, 0.001], ["Ga", 0.3322, 0.6668, 0.9992], ["Ga", 0.3369, 0.1697, 0.0007], ["Ga", 0.5014, 0.5014, 0.9995], ["Ga", 0.6667, 0.8352, 0.9992], ["Ga", 0.5019, 0.0024, 0.0001], ["Ga", 0.6691, 0.3388, 0.9992], ["Ga", 0.8344, 0.6708, 0.0008], ["Ga", 0.8331, 0.1679, 0.0006], ["N", 0.169, 0.6677, 0.0151], ["N", 0.3376, 0.0039, 0.0146], ["N", 0.1692, 0.1684, 0.0144], ["N", 0.3347, 0.5019, 0.0137], ["N", 0.5, 0.8343, 0.0133], ["N", 0.5029, 0.3376, 0.0145], ["N", 0.6669, 0.6693, 0.0136], ["N", 0.8326, 0.0002, 0.0141], ["N", 0.6676, 0.1703, 0.0135], ["N", 0.8361, 0.5041, 0.0138], ["N", 0.0024, 0.8397, 0.0135], ["N", 0.0002, 0.3341, 0.0141], ["Ga", 0.1673, 0.6663, 0.0569], ["Ga", 0.3344, 0.0009, 0.0569], ["Ga", 0.1669, 0.1666, 0.0567], ["Ga", 0.3338, 0.5005, 0.0563], ["Ga", 0.4999, 0.8333, 0.0561], ["Ga", 0.5007, 0.3343, 0.0565], ["Ga", 0.6663, 0.667, 0.0563], ["Ga", 0.833, 0.9996, 0.0565], ["Ga", 0.6667, 0.1674, 0.0563], ["Ga", 0.8336, 0.5002, 0.0564], ["Ga", 0.0002, 0.8346, 0.0564], ["Ga", 1.0, 0.3335, 0.0566], ["N", 0.0, 0.5, 0.0706], ["N", 0.1667, 0.8333, 0.0706], ["N", 0.0, 0.0, 0.0706], ["N", 0.1667, 0.3333, 0.0706], ["N", 0.3333, 0.6667, 0.0706], ["N", 0.3333, 0.1667, 0.0706], ["N", 0.5, 0.5, 0.0706], ["N", 0.6667, 0.8333, 0.0706], ["N", 0.5, 0.0, 0.0706], ["N", 0.6667, 0.3333, 0.0706], ["N", 0.8333, 0.6667, 0.0706], ["N", 0.8333, 0.1667, 0.0706], ["Ga", 0.0, 0.5, 0.1133], ["Ga", 0.1667, 0.8333, 0.1133], ["Ga", 0.0, 0.0, 0.1133], ["Ga", 0.1667, 0.3333, 0.1133], ["Ga", 0.3333, 0.6667, 0.1133], ["Ga", 0.3333, 0.1667, 0.1133], ["Ga", 0.5, 0.5, 0.1133], ["Ga", 0.6667, 0.8333, 0.1133], ["Ga", 0.5, 0.0, 0.1133], ["Ga", 0.6667, 0.3333, 0.1133], ["Ga", 0.8333, 0.6667, 0.1133], ["Ga", 0.8333, 0.1667, 0.1133], ["N", 0.1667, 0.6667, 0.1273], ["N", 0.3333, 1.0, 0.1273], ["N", 0.1667, 0.1667, 0.1273], ["N", 0.3333, 0.5, 0.1273], ["N", 0.5, 0.8333, 0.1273], ["N", 0.5, 0.3333, 0.1273], ["N", 0.6667, 0.6667, 0.1273], ["N", 0.8333, 1.0, 0.1273], ["N", 0.6667, 0.1667, 0.1273], ["N", 0.8333, 0.5, 0.1273], ["N", 0.0, 0.8333, 0.1273], ["N", 1.0, 0.3333, 0.1273], ["Ga", 0.1667, 0.6667, 0.17], ["Ga", 0.3333, 1.0, 0.17], ["Ga", 0.1667, 0.1667, 0.17], ["Ga", 0.3333, 0.5, 0.17], ["Ga", 0.5, 0.8333, 0.17], ["Ga", 0.5, 0.3333, 0.17], ["Ga", 0.6667, 0.6667, 0.17], ["Ga", 0.8333, 1.0, 0.17], ["Ga", 0.6667, 0.1667, 0.17], ["Ga", 0.8333, 0.5, 0.17], ["Ga", 0.0, 0.8333, 0.17], ["Ga", 1.0, 0.3333, 0.17], ["N", 0.0, 0.5, 0.1839], ["N", 0.1667, 0.8333, 0.1839], ["N", 0.0, 0.0, 0.1839], ["N", 0.1667, 0.3333, 0.1839], ["N", 0.3333, 0.6667, 0.1839], ["N", 0.3333, 0.1667, 0.1839], ["N", 0.5, 0.5, 0.1839], ["N", 0.6667, 0.8333, 0.1839], ["N", 0.5, 0.0, 0.1839], ["N", 0.6667, 0.3333, 0.1839], ["N", 0.8333, 0.6667, 0.1839], ["N", 0.8333, 0.1667, 0.1839], ["Ga", 0.0, 0.5, 0.2266], ["Ga", 0.1667, 0.8333, 0.2266], ["Ga", 0.0, 0.0, 0.2266], ["Ga", 0.1667, 0.3333, 0.2266], ["Ga", 0.3333, 0.6667, 0.2266], ["Ga", 0.3333, 0.1667, 0.2266], ["Ga", 0.5, 0.5, 0.2266], ["Ga", 0.6667, 0.8333, 0.2266], ["Ga", 0.5, 0.0, 0.2266], ["Ga", 0.6667, 0.3333, 0.2266], ["Ga", 0.8333, 0.6667, 0.2266], ["Ga", 0.8333, 0.1667, 0.2266], ["N", 0.1667, 0.6667, 0.2406], ["N", 0.3333, 1.0, 0.2406], ["N", 0.1667, 0.1667, 0.2406], ["N", 0.3333, 0.5, 0.2406], ["N", 0.5, 0.8333, 0.2406], ["N", 0.5, 0.3333, 0.2406], ["N", 0.6667, 0.6667, 0.2406], ["N", 0.8333, 1.0, 0.2406], ["N", 0.6667, 0.1667, 0.2406], ["N", 0.8333, 0.5, 0.2406], ["N", 0.0, 0.8333, 0.2406], ["N", 1.0, 0.3333, 0.2406], ["H", 0.3333, 1.0, 0.2629], ["H", 0.1667, 0.1667, 0.2629], ["H", 0.3333, 0.5, 0.2629], ["H", 0.5, 0.8333, 0.2629], ["H", 0.6667, 0.6667, 0.2629], ["H", 0.6667, 0.1667, 0.2629], ["H", 0.8333, 0.5, 0.2629], ["H", 0.0, 0.8333, 0.2629], ["H", 1.0, 0.3333, 0.2629], ["O", 0.1609, 0.3355, 0.653], ["Sc", 0.5118, 0.8401, 0.6759], ["O", 0.6673, 0.0606, 0.8033], ["O", 0.9927, 0.0298, 0.9591], ["O", 0.2141, 0.1808, 0.9027], ["O", 0.3697, 0.0207, 0.7693], ["O", 0.8244, 0.1527, 0.8591], ["O", 0.5242, 0.6785, 0.7005], ["O", 0.1654, 0.0007, 0.696], ["O", 0.9553, 0.467, 0.6511], ["O", 0.9428, 0.6273, 0.7001], ["O", 0.9688, 0.397, 0.7518], ["O", 0.1647, 0.3262, 0.7662], ["Sc", 0.6622, 0.9949, 0.9328], ["O", 0.8735, 0.5671, 0.9099], ["Sc", 0.3341, 0.3228, 0.9366], ["O", 0.673, 0.6771, 0.914], ["Sc", 0.3301, 0.4974, 0.6818], ["Sc", 0.3337, 0.8337, 0.7454], ["O", 0.3334, 0.3108, 0.6958], ["O", 0.5892, 0.1979, 0.8576], ["Sc", 0.4987, 0.6611, 0.9319], ["O", 0.913, 0.4295, 0.8137], ["O", 0.8436, 0.1458, 0.6507], ["Sc", 0.2924, 0.2828, 0.7394], ["Sc", 0.3135, 0.4038, 0.871], ["Sc", 0.6552, 0.5097, 0.776], ["O", 0.3532, 0.183, 0.961], ["O", 0.6578, 0.3637, 0.6511], ["O", 0.6627, 0.3483, 0.9595], ["O", 0.4981, 0.196, 0.6949], ["Ge", 0.5324, 0.8865, 0.8082], ["Ge", 0.5185, 0.1933, 0.7658], ["O", 0.979, 0.1355, 0.694], ["O", 0.9409, 0.2071, 0.8043], ["Ge", 0.8247, 0.4931, 0.6729], ["O", 0.5075, 0.3422, 0.9142], ["O", 0.1361, 0.8173, 0.7477], ["Sc", 0.8418, 0.8428, 0.932], ["O", 0.3577, 0.6595, 0.6545], ["Ge", 0.1875, 0.0101, 0.9029], ["O", 0.1051, 0.8604, 0.8046], ["Sc", 0.489, 0.6484, 0.7546], ["O", 0.1326, 0.5526, 0.8625], ["Ge", 0.1778, 0.9551, 0.7714], ["O", 0.8251, 0.8255, 0.6953], ["O", 0.332, 0.6624, 0.9583], ["Sc", 0.3325, 0.8389, 0.9362], ["Sc", 0.8251, 0.2792, 0.7841], ["O", 0.1605, 0.3237, 0.9605], ["Sc", 0.9786, 0.3178, 0.6754], ["O", 0.0218, 0.5195, 0.9606], ["Sc", 0.9945, 0.595, 0.7403], ["Sc", 0.9173, 0.6147, 0.8147], ["O", 0.6674, 0.6497, 0.7436], ["Sc", 0.1516, 0.151, 0.6742], ["O", 0.979, 0.6789, 0.8543], ["O", 0.8403, 0.6818, 0.9601], ["O", 0.6609, 0.8334, 0.9581], ["O", 0.0237, 0.2998, 0.9145], ["Ge", 0.8284, 0.9949, 0.6742], ["O", 0.1526, 0.6699, 0.9102], ["O", 0.4975, 0.5523, 0.7895], ["O", 0.0314, 0.8711, 0.9166], ["Sc", 0.1501, 0.4813, 0.9346], ["Ge", 0.9676, 0.1594, 0.9388], ["O", 0.276, 0.1397, 0.8194], ["Ge", 0.1483, 0.4453, 0.7426], ["O", 0.6822, 0.8602, 0.6514], ["O", 0.4714, 0.4085, 0.8487], ["O", 0.2056, 0.6266, 0.7478], ["O", 0.7264, 0.5871, 0.816], ["O", 0.5, 0.5047, 0.9588], ["Sc", 0.0119, 0.6842, 0.9413], ["O", 0.3401, 0.488, 0.7333], ["O", 0.4731, 0.8138, 0.7724], ["Sc", 0.4828, 0.2509, 0.8343], ["O", 0.1833, 0.8267, 0.9628], ["Sc", 0.1283, 0.2142, 0.8035], ["O", 0.9793, 0.9798, 0.6516], ["O", 0.8583, 0.5691, 0.7695], ["O", 0.4143, 0.6068, 0.8576], ["O", 0.6567, 0.4989, 0.6941], ["Sc", 0.8148, 0.03, 0.8273], ["Ge", 0.9968, 0.581, 0.882], ["Sc", 0.6795, 0.5068, 0.9312], ["O", 0.8783, 0.3928, 0.874], ["O", 0.4839, 0.9827, 0.6521], ["O", 0.1597, 0.0972, 0.7644], ["O", 0.6458, 0.8264, 0.8222], ["Ge", 0.732, 0.2234, 0.8773], ["O", 0.8272, 0.153, 0.9604], ["Ge", 0.4961, 0.334, 0.6731], ["O", 0.3993, 0.8437, 0.8329], ["Sc", 0.003, 0.8189, 0.6779], ["O", 0.8407, 0.0135, 0.9153], ["O", 0.469, 0.4636, 0.653], ["Sc", 0.5639, 0.6086, 0.8306], ["Sc", 0.5111, 0.1845, 0.9354], ["O", 0.474, 0.8178, 0.909], ["O", 0.1692, 0.8508, 0.6523], ["O", 0.664, 0.1576, 0.9114], ["Sc", 0.0003, 0.3585, 0.8435], ["O", 0.3255, 0.4865, 0.9125], ["O", 0.8546, 0.6496, 0.6512], ["Sc", 0.3346, 0.0009, 0.6767], ["O", 0.8126, 0.3426, 0.6946], ["O", 0.6929, 0.9985, 0.697], ["Ge", 0.1335, 0.9829, 0.8337], ["O", 0.6533, 0.1842, 0.7485], ["Sc", 0.6532, 0.1573, 0.7043], ["Ge", 0.6774, 0.6652, 0.7049], ["O", 0.4068, 0.9028, 0.7068], ["O", 0.477, 0.317, 0.7526], ["O", 0.3364, 0.0052, 0.9146], ["O", 0.9971, 0.0173, 0.8274], ["O", 0.1914, 0.9562, 0.866], ["O", 0.1682, 0.3294, 0.8395], ["O", 0.1335, 0.4313, 0.7037], ["Sc", 0.3365, 0.7208, 0.8689], ["O", 0.605, 0.2943, 0.7968], ["O", 0.3463, 0.1751, 0.651], ["O", 0.5052, 0.0012, 0.9588]]}, "definitions": "The barrier for holes is the channel's valence edge less the insulator's, and that for electrons is the insulator's conduction edge less the channel's. By our own rule, the glass's valence edge passes over one filled level for every 20 anions, which in oxides usually puts it 0.2 to 0.7 eV under the highest, and with nitrogen can put it further. Its conduction edge passes over up to as many empty levels that are spread over fewer than ten atoms.", "run_times": ["r²SCAN and HSE06 on the channel's crystal (4 atoms): 11 s on 16 vCPUs (Intel Xeon).", "melt, quench and vibrations of the glass with PET-MAD, 6 runs (106 atoms): 1,790 to 2,184 s each on 4 vCPUs (AMD EPYC).", "r²SCAN relaxation of the glass in the DFT code, 6 runs (106 atoms): 248 to 671 s each on 16 vCPUs (AMD EPYC, Intel Xeon).", "levels of the glass in the DFT code, once with HSE06 and twice with dielectric-dependent PBE0, 6 runs (106 atoms): 254 to 544 s each on 16 vCPUs (AMD EPYC, Intel Xeon).", "melt and quench of the insulator on the channel with PET-MAD, 10 runs (291 atoms): 584 to 1,786 s each on 16 vCPUs (AMD EPYC, Intel Xeon).", "r²SCAN relaxation of the stack in the DFT code, 10 runs (381 atoms): 307 to 1,155 s each on 16 vCPUs (AMD EPYC, Intel Xeon)."]}